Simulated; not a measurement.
{"formula": "ErCoSn", "space_group": "Pnma", "property": "magnetic ground state among collinear orders", "method": {"name": "r²SCAN", "program": "our DFT code", "known_error": "On metals of V to Ni other than oxides and halides in our tests, it told rightly whether a magnet has a net moment or is an antiferromagnet in 82 of 96, made strong magnets' net moments 14% too large on average, and gave moments to 13 of 22 that have no magnetic order. Its competing phases and elements may have used one too. Put on one zero, their energies agreed within 0.13 meV per atom in nine of ten, but about one magnetic run in fifty ended in another state."}, "notes": ["The moments are spins alone, and a site's is that within a sphere whose radius is about 0.4 of its atom's shortest bond.", "The values with spin–orbit coupling rest on a further run, with no atom moved and the spins started along c. All the others leave it out. That run, and the one without it on the same k-points, are VASP's in r²SCAN, since our DFT code can't add it with our PAW files that hold 4f electrons in the core. VASP's hold them there too.", "Er is calculated as trivalent, with its 4f electrons held in the core, so their moment and levels are left out. Its PAW file is pslibrary's, regenerated with an added f projector that was set by agreement with VASP.", "r²SCAN puts the magnetic metals Cr, Fe and Co too low in energy beside many of their compounds, so one that has been made can seem unstable, most of all where that element is among its competing phases.", "The ground state's values with spin–orbit coupling are our DFT code's without it, plus the changes that VASP finds in r²SCAN, since our DFT code can't add it with our PAW files that hold 4f electrons in the core.", "r²SCAN can give a metal moments that are too large, or that the real one lacks, and can choose the wrong order."], "caution": "Some of these results are doubtful; see the notes after them.", "structure": {"cell": {"a": 7.245, "b": 4.557, "c": 7.416}, "sites": [["Er", "4c", 0.023, 0.25, 0.2136], ["Co", "4c", 0.3422, 0.25, 0.9342], ["Sn", "4c", 0.2107, 0.25, 0.6024]], "relaxed_in": "r²SCAN", "starting_structure": "a calculated one from the Materials Project"}, "values": {"magnetic_order_without_4f_moments": "antiferromagnetic", "kind_of_order_is_decided_in_this_method": true, "net_moment_without_4f_moments_μB_per_formula_unit": 0.0, "site_moments_without_4f_moments_μB": {"Co": [1.57, -1.57]}, "with_spin_orbit": {"sizes_of_spin_moments_without_4f_moments_μB": {"Co": 1.57}}, "without_it_on_the_same_k_points": {"sizes_of_spin_moments_without_4f_moments_μB": {"Co": 1.58}}, "list_of_orders": [{"order": "the ground state's order (spins opposed in none of the Co–Co pairs at 3.36 Å, half at 4.54 Å, all at 4.58 Å and all at 5.97 Å)", "energy_meV_per_magnetic_atom": -58}, {"order": "spins opposed in half of the Co–Co pairs at 3.36 Å, all at 4.54 Å, half at 4.58 Å and all at 5.97 Å", "energy_meV_per_magnetic_atom": -50}, {"order": "spins opposed in half of the Co–Co pairs at 3.36 Å, 3/4 at 4.54 Å, half at 4.58 Å and half at 5.97 Å", "energy_meV_per_magnetic_atom": -44}, {"order": "spins opposed in half of the Co–Co pairs at 3.36 Å, all at 4.54 Å, half at 4.58 Å and none at 5.97 Å", "energy_meV_per_magnetic_atom": -44}, {"order": "parallel spins", "energy_meV_per_magnetic_atom": 0}, {"order": "spins opposed in all of the Co–Co pairs at 3.36 Å, none at 4.54 Å, all at 4.58 Å and none at 5.97 Å", "energy_meV_per_magnetic_atom": 21}]}, "measured": ["The measured magnetic order of its Er atoms is antiferromagnetic, in a square-modulated pattern, by neutron diffraction, on a polycrystal, at low temperature (Bazela et al., Journal of Magnetism and Magnetic Materials, 1994). The calculation holds the 4f electrons of Er in the core, and so leaves out their moments.", "A real order can be non-collinear, or repeat over a longer distance than any of the few arrangements that are calculated."], "ground_state": {"method": "r²SCAN", "program": "our DFT code", "energy_above_hull_meV_per_atom": 27}, "notes_on_the_results": {"notes": ["By their coarse meshes of k-points, the list's energies can be several meV off.", "Learned potentials relaxed some other structures of this formula and put them higher, and DFT didn't calculate them, so one may still be lower.", "Spins are parallel out to 3.37 Å, and opposed in all of the Co–Co pairs at 4.54 Å and in 2/3 at 4.55 Å. The spins form (100) layers 1.3 to 2.3 Å apart, two up and two down.", "This is the lowest state found from 14 collinear starts. The list's distances and energies, per Co, are from rougher runs with fewer k-points, on the structure relaxed from parallel spins. With the two compared states relaxed and with the full k-points, this state lies 63 meV per Co below parallel spins. The list leaves out further states, from −43 up.", "By our own fit to the orders' energies, the couplings compete. So a non-collinear order, which this search leaves out, may be lower."]}}